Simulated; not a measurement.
{"formula": "CaGdAgF6", "space_group": "P-6", "property": "refractive index and optical absorption", "method": {"name": "r²SCAN by independent particles, moved to HSE06's gap, without excitons, local fields, phonons or spin–orbit coupling", "program": "dft", "known_error": "We have no test on magnets, and in our tests on 54 other crystals with direct gaps over 1.2 eV, it missed the refractive index measured below the gap by 3% on average."}, "notes": ["In a magnet one shift for all transitions is crude, and those within an ion's own shell, which colour many such crystals, are missing. r²SCAN misplaces the f levels of Gd, so the transitions from or to them are unreliable.", "The onsets rest on HSE06's gap, which is too narrow in such halides, and leave out excitons, which lower a real edge and so take back part of that error. In our tests on five, that gap lay from 1.5 eV under the measured edge of absorption to 0.3 above it.", "The remaining notes are on the crystal's structure and ground state.", "The gap of a halide in r²SCAN is typically 25 to 35% too narrow, by our tests.", "r²SCAN can choose the wrong magnetic order, or give one to a crystal that really has none."], "caution": "The crystal's structure or ground state is in some doubt; see the notes after the results.", "values": {"refractive_index_at_long_wavelengths": 1.62, "electronic_permittivity": 2.62, "refractive_index_at_589_nm": 1.63, "refractive_index_at_589_nm_by_polarisation": {"across c": 1.62, "along c": 1.64}, "birefringence_at_long_wavelengths": 0.018, "birefringence_at_589_nm": 0.019, "abbe_number": 76, "onset_of_direct_absorption_at_1_per_μm_eV": 6.18, "onset_above_band_gap_eV": 0.62, "onset_of_direct_absorption_at_10_per_μm_eV": 7.91, "direct_absorption_at_589_nm_per_μm": 0, "efficiency_of_an_ideal_solar_cell_0.5_μm_thick_by_direct_absorption_percent": 0.0}, "structure": {"cell": {"a": 6.147, "c": 3.54}, "sites": [["Ag", "1a", 0, 0, 0], ["Ca", "1d", "1/3", "2/3", 0.5], ["Gd", "1e", "2/3", "1/3", 0], ["F", "3j", 0.0778, 0.4106, 0], ["F", "3k", 0.3941, 0.2976, 0.5]], "relaxed_in": "r²SCAN", "starting_structure": "a calculated one, made by putting other elements into a structure from the Materials Project or the Crystallography Open Database and relaxing it with the learned potential PET-OMat"}, "ground_state": {"method": "r²SCAN", "program": "dft", "energy_above_hull_meV_per_atom": 0, "magnetic_order": "antiferromagnetic", "kind_of_order_is_decided_in_this_method": false}, "notes_on_the_results": {"notes": ["Every transition is moved up by 1.52 eV, which makes the least direct gap 5.56 eV, as in HSE06. That is also its band gap.", "The transition across r²SCAN's least direct gap is forbidden or nearly so: its Kane energy 2|p|²/m is under 0.01 eV. The first transition at that point whose mean Kane energy is 1 eV or more lies 2.19 eV higher.", "Direct absorption that is under 1 per μm, but can still matter in a thick piece, begins at the least direct gap of 5.56 eV.", "The polarisations' onsets lie close together: their spread, from where one reaches 1 per μm to where all do, is 0.06 eV.", "Up to 13 eV, the mean ε₂, smoothed by 0.1 eV, has peaks of 2.0 at 9.0 eV, 2.3 at 11.0 eV and 3.8 at 12.6 eV.", "The remaining notes are on the crystal's structure and ground state.", "The crystal's relaxation moved far from the starting structure.", "The crystal's relaxation began in space group P3 with 9 atoms in the primitive cell, and ended within 0.03 Å of the higher symmetry of space group P-6.", "The magnetic order is undecided, since the lowest states are too close to rank with confidence."]}, "run_times": {"this_property": ["HSE06 single point with band energies (18 atoms, 3×3×3 k-mesh, bands at 3 k-points, spin-polarised): 30 s on 16 vCPUs (AMD EPYC 9R45).", "r²SCAN single point with independent-particle optics (18 atoms, 180 k-points, 175 bands, k·p interpolation between the k-points, spin-polarised): 93 s on 16 vCPUs (Intel Xeon).", "r²SCAN single point with independent-particle optics (18 atoms, 180 k-points, 1 k-point for the optics, 65 empty bands, spin-polarised): 52 s on 16 vCPUs (Intel Xeon).", "Together these used 47 vCPU-minutes."]}}